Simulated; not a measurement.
{"formula": "Si2Te3S", "space_group": "Cm", "property": "Seebeck coefficient against doping and temperature", "of": {"carriers": "electrons"}, "method": {"name": "Boltzmann equation at a constant relaxation time, on r²SCAN's bands with spin–orbit coupling and without rVV10", "program": "The DFT code and BoltzTraP2 26.3.1", "known_error": "In our tests on 18 doped crystals with gaps under 1 eV in r²SCAN, it missed 76 measured coefficients by 24 μV/K in the median, and nine in ten by under 100."}, "notes": ["BoltzTraP2 interpolated the bands from 291 k-points that symmetry leaves distinct, and misses further points near the edges by about 1 meV.", "Each mass is that of one parabolic band with as many electrons and the same conductivity or Seebeck coefficient. Those are of the electrons alone, and count the undoped crystal's own among them.", "The values without an axis are for grains of all orientations side by side. In so low a symmetry the axes are the conductivity's principal ones, which are found anew at each doping and temperature.", "While one sign of carrier conducts, the coefficient depends on how the relaxation time changes with energy, and not on its length. The second set of values has scattering in proportion to the density of states, which in doped crystals missed measurements by more, nearly always falling short, and sometimes had the wrong sign.", "The highest power factor is sought among the dopings of 10¹⁷ to 10²¹ per cm³ that give the coefficient the carriers' own sign, and leave the Fermi level within 0.5 eV of the gap.", "Doping only moves the Fermi level in the static crystal's bands, which is crude at 10²¹ per cm³. Phonon drag and polarons are left out, and whether the crystal can be so doped or so heated isn't calculated.", "The remaining notes are on the crystal's structure and ground state.", "Without spin–orbit coupling, a narrow gap in r²SCAN+rVV10 of a compound of Sb, Te, Hg or Tl can be too wide as well as too narrow."], "caution": "Some of these results are doubtful; see the notes after them.", "structure": {"cell": {"a": 11.691, "b": 6.172, "c": 6.511, "beta": 122.79}, "sites": [["Si", "4b", 0, 0.2403, 0], ["Te", "2a", 0.1334, 0, 0.366], ["Te", "2a", 0.3617, 0, 0.0793], ["Te", "2a", 0.6264, 0, 0.8926], ["S", "2a", 0.894, 0, 0.717]], "relaxed_in": "r²SCAN+rVV10", "starting_structure": "a calculated one from the Open Quantum Materials Database"}, "values": {"net_doping_per_cm3": [1e+18, 1e+19, 1e+20, 1e+21], "seebeck_coefficient_microvolt_per_K": {"300 K": [-419, -227, -77, null], "600 K": [-511, -315, -139, -47], "900 K": [-478, -370, -186, -68]}, "seebeck_coefficient_with_scattering_by_density_of_states_microvolt_per_K": {"300 K": [-369, -182, -48, null], "600 K": [-458, -264, -93, -3], "900 K": [-484, -312, -130, -10]}, "seebeck_coefficient_by_axis_microvolt_per_K": {"best conducting": {"300 K": [-420, -228, -79, null], "600 K": [-514, -318, -142, -50], "900 K": [-502, -375, -191, -71]}, "second": {"300 K": [-417, -225, -73, null], "600 K": [-504, -308, -130, -60], "900 K": [-484, -357, -171, -83]}, "third": {"300 K": [-421, -229, -78, null], "600 K": [-513, -317, -141, -25], "900 K": [-421, -374, -193, -39]}}, "conductivity_over_relaxation_time_1e18_per_ohm_m_s": {"300 K": [0.052, 0.51, 4.9, null], "600 K": [0.049, 0.49, 4.7, 36], "900 K": [0.061, 0.47, 4.5, 35]}, "conductivity_over_relaxation_time_by_axis_1e18_per_ohm_m_s": {"best conducting": {"300 K": [0.074, 0.74, 7.1, null], "600 K": [0.072, 0.71, 7.0, 59], "900 K": [0.088, 0.69, 6.8, 57]}, "second": {"300 K": [0.048, 0.47, 4.3, null], "600 K": [0.044, 0.44, 4.1, 28], "900 K": [0.051, 0.4, 3.7, 28]}, "third": {"300 K": [0.033, 0.33, 3.2, null], "600 K": [0.032, 0.32, 3.1, 22], "900 K": [0.042, 0.31, 3.0, 21]}}, "undoped_seebeck_coefficient_microvolt_per_K": {"600 K": -400, "900 K": -305}, "undoped_seebeck_coefficient_with_scattering_by_density_of_states_microvolt_per_K": {"600 K": -762, "900 K": -525}, "undoped_seebeck_coefficient_by_axis_microvolt_per_K": {"best conducting": {"600 K": -489, "900 K": -378}, "second": {"600 K": -515, "900 K": -368}, "third": {"600 K": -129, "900 K": -116}}, "undoped_conductivity_over_relaxation_time_1e18_per_ohm_m_s": {"600 K": 0.00093, "900 K": 0.032}, "undoped_conductivity_over_relaxation_time_by_axis_1e18_per_ohm_m_s": {"best conducting": {"600 K": 0.0013, "900 K": 0.044}, "second": {"600 K": 0.00077, "900 K": 0.026}, "third": {"600 K": 0.00074, "900 K": 0.026}}, "undoped_carriers_of_each_sign_per_cm3": {"600 K": 1.4e+16, "900 K": 5.3e+17}, "fermi_level_above_the_conduction_band_bottom_eV": {"300 K": [-0.06, 0.01, 0.13, null], "600 K": [-0.18, -0.05, 0.11, 0.5], "900 K": [-0.3, -0.14, 0.08, 0.48]}, "conductivity_mass_in_electron_masses": {"300 K": [0.55, 0.55, 0.58, null], "600 K": [0.57, 0.57, 0.6, 0.78], "900 K": [0.6, 0.6, 0.62, 0.8]}, "seebeck_mass_in_electron_masses": {"300 K": [0.56, 0.56, 0.58, null], "600 K": [0.57, 0.57, 0.59, 0.8], "900 K": [0.59, 0.59, 0.61, 0.78]}, "highest_power_factor_over_relaxation_time_1e10_W_per_m_K2_s": {"300 K": 3.2, "600 K": 9.1, "900 K": 17}, "doping_at_that_power_factor_per_cm3": {"300 K": 4e+19, "600 K": 1e+20, "900 K": 3e+20}, "seebeck_coefficient_at_that_power_factor_microvolt_per_K": {"300 K": -132, "600 K": -129, "900 K": -118}, "gap_of_these_bands_eV": 0.91}, "ground_state": {"method": "r²SCAN+rVV10", "program": "dft", "energy_above_hull_meV_per_atom": 52, "magnetic_order": "none"}, "notes_on_the_results": {"notes": ["The undoped crystal's own electrons and holes change the coefficient by 10 μV/K or more up to 10¹⁸ per cm³ at 900 K, and the second set's often at heavier doping and lower temperature too. Those values hang on the gap, and on giving electrons and holes the same relaxation time. r²SCAN usually makes a gap too narrow. HSE06 gives these bands a gap of 1.38 eV.", "The bands have a gap of 0.91 eV, against a gap of 0.90 eV without spin–orbit coupling.", "Within 0.3 eV of their bottom, the conduction bands have minima at the zone-boundary point k = (1, 0, 0) (one valley). Here k is in the reciprocal axes of the conventional cell. Valleys with a barrier of under 15 meV between them count as one.", "The undoped values hang on the gap, and the coefficient above all on the assumption that electrons and holes have the same relaxation time. At 600 K they hold only for a perfect crystal, since a real one's defects can outnumber so few carriers. At 300 K the gap is too wide for the sums to give them.", "A null Seebeck coefficient at one doping is where the Fermi level would lie over 0.5 eV beyond the gap, which wasn't calculated."]}, "run_times": {"this_property": ["r²SCAN single point, 2 runs (6 atoms): 7 s (48 k-points) and 18 s (200 k-points) on 4 vCPUs (AMD EPYC).", "r²SCAN single point with band energies (6 atoms, 120 k-points, bands at 199 k-points): 16 s on 16 vCPUs (AMD EPYC).", "r²SCAN single point with band energies, 2 runs (6 atoms, 120 k-points): 14 s (bands at 10 k-points) and 16 s (bands at 26 k-points) on 4 vCPUs (AMD EPYC).", "r²SCAN+SOC single point with band energies, 3 runs (6 atoms, 120 k-points): from 20 s (bands at 58 k-points) to 38 s (bands at 187 k-points) on 16 vCPUs (AMD EPYC), summing to 80 s.", "BoltzTraP2, band interpolation and Boltzmann transport (6 atoms, 10 bands, 291 irreducible k-points): 7 s on 4 vCPUs (AMD EPYC).", "BoltzTraP2, band interpolation and search for valleys (6 atoms, 10 bands, 291 irreducible k-points): 5 s on 4 vCPUs (AMD EPYC).", "Together these used 30 vCPU-minutes."]}}